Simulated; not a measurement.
{"material": "A free film of polar orthorhombic (Pca2₁) ZrO2 with (111) faces, 5 layers of cations thick, in a 1×2 cell, at its crystal's own lattice, with 3 × (OH⁻ added on the polarisation's positive face and H⁺ added on its negative one) in the cell", "series": ["A free film of polar orthorhombic (Pca2₁) ZrO2 with (111) faces, 5 layers of cations thick, in a 1×2 cell, at its crystal's own lattice. What changes is what cancels the polarisation's bound charge.", "A free film of a compound in the phase polar orthorhombic (Pca2₁) with (111) faces, 5 layers of cations thick, in a 1×2 cell, at its crystal's own lattice, with 3 × (OH⁻ added on the polarisation's positive face and H⁺ added on its negative one) in the cell. What changes is the compound.", "A free film of polar orthorhombic (Pca2₁) ZrO2 with (111) faces, 5 layers of cations thick, in a 1×2 cell, at its crystal's own lattice, with n × (OH⁻ added on the polarisation's positive face and H⁺ added on its negative one) in the cell. What changes is the number n."], "method": "Plane-wave PAW DFT in VASP 6.6.1, with static nuclei and a 600 eV cutoff, on a neutral periodic film of Zr40O83H6 with 14 Å of vacuum and a dipole correction. It was cut from the crystal's r²SCAN+rVV10 structure (indexed on a cell of 5.273, 5.062 and 5.085 Å at 90.0°, 90.0° and 90.0°), with a face of 7.175 × 14.619 Å at 60.8°. Energies are on a 1×1 k-mesh that is shifted off Γ. Levels are on a 2×1 one with Γ, which can miss a band's edge, and so are HSE06's energies, as differences from r²SCAN+rVV10's. One-shot HSE06 is HSE06's energy and levels on r²SCAN+rVV10's orbitals, without self-consistency. There is no vibrational energy, substrate or electrode. The learned potential PET-MAD, with an electrostatic term of ours, relaxed 991 arrangements of a face on 1 cut of the crystal, with the inside held, and then 48 whole films. It also relaxed 3 starts made from the forms that like films take at another thickness or strain, in a smaller cell or in a like compound. With steps from PET-MAD, r²SCAN+rVV10 relaxed 4 structures, and this is the lowest that keeps the phase. The others ended +0.01, +0.05 and +0.08 eV from it. No larger cell was searched, and no other phase unless this film or a like one fell into it. Its cations were cut only as they can be in the face's smallest cell. Every atom was free, with no symmetry. The other functionals' values are single points on that structure and on its crystal's. By our own marks, a film keeps its phase if at most a twentieth of its middle layers' bonds break, as few are new, and as vectors they lie within 0.35 Å of the crystal's on average. A bond that moves by over 1.2 Å counts as broken.", "known_errors": ["We have no measured energy for this sort of ending.", "The crystals' ionisation energies in HSE06, one-shot or self-consistent, against 9 from photoemission on oxides and GaN: 7% off on average (our mark is 10%), and 3 are too large in size; the changes between them are 71% off (mark 50%), and 24 of 27 go the right way. This missed our marks.", "A search with twice the effort, from another seed, found a lower form, by over 0.02 J/m², in 3 of 34 films with an ending or moved ions that keep their phase. The largest gain was 0.09 J/m², or 8% of their mean surface energy.", "The records give the forms so found, but a film with no such start may have missed as much.", "With hydrogen on the faces, the levels depend on which of several nearly tied arrangements is lowest. In 33 of our first 94 watered films with several forms, those within 0.1 eV of each other differed by over 0.5 eV in the vacuum's step, and by up to 1.9 eV, or 30% of an ionisation energy.", "In PBEsol, Quantum ESPRESSO's energies for each area differ from VASP's by 1.1% on average, in 82 of our bare films.", "On average over the 319 of our bare ZrO2 films that had both, one-shot HSE06 differs from self-consistent HSE06 by 0.2% in the energy for each area, +0.05 eV (+0.6%) in the ionisation energy and +0.12 eV (+2.4%) in the gap."], "doubts": ["Some of these results are doubtful; see the notes after them."], "thickness_at_the_crystal's_density_nm": 1.48, "r²SCAN+rVV10_phase": "Of the 106 bonds that its middle has as cut, it has broken 0, and it has made 0 new. As vectors they lie 0.12 Å from the crystal's. The coordination there is 6.7. So it keeps its phase.", "energies": {"about": "The film's energy over that of its crystal and the gases, for the area of its two faces, so it's their mean. The cell takes up 3 H2O, as free molecules at 0 K.", "excess_energy_J_per_m2": {"r²SCAN+rVV10": 1.043, "r²SCAN": 0.866, "PBEsol": 0.832, "LDA": 0.957, "one-shot HSE06": 0.851, "spread_as_percent_of_the_main_value": 20}, "the_compound's_usual_phase": "monoclinic (P2₁/c)", "the_film's_energy_over_that_phase's_crystal_and_the_gases_meV_per_cation": {"r²SCAN+rVV10": 332.6, "r²SCAN": 297.2, "PBEsol": 289.9, "LDA": 313.5, "one-shot HSE06": 305.3}, "its_own_crystal's_part_of_that_meV_per_cation": {"r²SCAN+rVV10": 34.8, "r²SCAN": 50.0, "PBEsol": 52.3, "LDA": 40.1, "one-shot HSE06": 62.4}, "energy_of_the_change_from_the_bare_film_eV": {"for": "each pair of charges", "r²SCAN+rVV10": -2.08, "r²SCAN": -1.839, "PBEsol": -1.748, "LDA": -2.195, "one-shot HSE06": -1.503, "methods_agree_on_the_sign": "yes"}}, "r²SCAN+rVV10_stress": {"about": "The film's stress beyond its crystal's, as the mean of its two faces. It's positive where a face would shrink, and x is along the cell's first axis.", "excess_stress_N_per_m": {"xx": 4.64, "yy": 3.02, "xy": -0.08}}, "r²SCAN+rVV10_polarisation": {"the_crystal's_bound_charge_by_formal_charges": "1.82 e on each face of the cell (32 μC/cm²), positive on the bottom", "opposite_charge_of_the_moved_ions_e": 3, "cations'_mean_shift_against_the_anions_along_x_y_and_the_normal_A": {"in_the_crystal": [0.205, -0.115, -0.169], "in_the_film's_middle": [0.235, -0.149, -0.245]}, "about_that_shift": "The film's is the crystal's, plus the mean change in each middle cation's offset from the centre of the 8 anions that are its nearest in the unstrained crystal. ", "that_shift_in_the_middle_along_the_crystal's_as_percent_of_it": 127}, "levels_eV": {"the_top's_vacuum_over_the_bottom's": {"r²SCAN+rVV10": -0.66, "r²SCAN": -0.66, "PBEsol": -0.6, "LDA": -0.61}, "about_the_edges": "Against the vacuum beside each face. The film's own edges are its last filled and first empty levels, wherever in the film they lie. The crystal's edges are those of the bulk, placed by the mean potential at the middle layers' cations, so they leave out surface states and confinement.", "the_film's_own_edges": {"r²SCAN+rVV10": {"top": {"ionisation_energy": 5.7, "electron_affinity": 1.81}, "bottom": {"ionisation_energy": 6.37, "electron_affinity": 2.47}, "gap": 3.89}, "one-shot HSE06": {"top": {"ionisation_energy": 6.45, "electron_affinity": 1.35}, "bottom": {"ionisation_energy": 7.12, "electron_affinity": 2.01}, "gap": 5.1}}, "the_crystal's_edges": {"r²SCAN+rVV10": {"top": {"ionisation_energy": 5.9, "electron_affinity": 1.51}, "bottom": {"ionisation_energy": 6.56, "electron_affinity": 2.17}, "gap": 4.39}, "one-shot HSE06": {"top": {"ionisation_energy": 6.64, "electron_affinity": 1.03}, "bottom": {"ionisation_energy": 7.3, "electron_affinity": 1.7}, "gap": 5.61}}, "change_in_the_crystal's_ionisation_energy_from_the_bare_film_as_the_faces'_mean": {"r²SCAN+rVV10": -1.21, "one-shot HSE06": -1.22, "methods_agree_on_the_sign": "yes"}}, "r²SCAN+rVV10_structure": {"about": "Coordinations are Hoppe's effective ones, with their weighted bond lengths. An anion's charge is Bader's, with its hydrogens'. A face's anions are those down to 1.2 Å under its outer layer of cations.", "space_group_within_0.05_A": "P1", "its_cut_leaves_two_like_faces": false, "the_crystal": {"coordination": 6.8, "bond_A": 2.148, "bader_charge_e": 2.68, "anions": ["8 O on 3 cations at 2.12 Å, -1.33 e", "8 O on 4 cations at 2.19 Å, -1.35 e"]}, "layers_of_cations_from_the_top": {"coordination": [5.9, 6.7, 6.7, 6.9, 5.8], "bond_A": [2.126, 2.147, 2.15, 2.168, 2.132], "bader_charge_e": [2.65, 2.68, 2.68, 2.68, 2.65]}, "spacings_between_them_A": [2.955, 2.955, 2.93, 2.935], "their_changes_from_the_crystal's_percent": [-0.4, -0.4, -1.2, -1.0], "each_face's_anions_and_any_foreign_ones_inside": {"top": ["1 O on 2 cations at 2.01 Å, -1.28 e", "8 O on 3 cations at 2.16 Å, -1.34 e", "4 O on 4 cations at 2.19 Å, -1.34 e", "3 OH on 2 cations at 2.23 Å, -0.72 e"], "bottom": ["1 O on 2 cations at 2.04 Å, -1.29 e", "7 O on 3 cations at 2.19 Å, -1.33 e", "4 O on 4 cations at 2.19 Å, -1.34 e", "3 OH on 2 cations at 2.21 Å, -0.70 e"]}, "cell_A": [[7.175, 0.0, 0.0], [7.143, 12.756, 0.0], [0.0, 0.0, 29.9]], "fractional_positions": {"H": "0.2965 0.1513 0.7662; 0.2311 0.5948 0.7649; 0.6672 0.5447 0.7555; 0.4469 0.3218 0.2435; 0.3699 0.9269 0.2431; 0.8271 0.7304 0.2338", "O": "0.2626 0.6293 0.7410; 0.2492 0.1277 0.7409; 0.7326 0.4864 0.7349; 0.7386 0.9819 0.7282; 0.3098 0.4321 0.7220; 0.3114 0.9274 0.7209; 0.8043 0.6603 0.7206; 0.7940 0.1675 0.7186; 0.1389 0.3212 0.7069; 0.1442 0.8167 0.7043; 0.6733 0.3456 0.6802; 0.6738 0.8384 0.6796; 0.5083 0.6314 0.6675; 0.1365 0.0879 0.6672; 0.5040 0.1356 0.6665; 0.1353 0.5865 0.6662; 0.9250 0.4717 0.6409; 0.9312 0.9729 0.6397; 0.3960 0.3270 0.6307; 0.3991 0.8227 0.6299; 0.9918 0.2690 0.6258; 0.9908 0.7689 0.6253; 0.4798 0.9933 0.6217; 0.4732 0.4953 0.6197; 0.8019 0.1674 0.6063; 0.8030 0.6663 0.6061; 0.3333 0.1792 0.5799; 0.3329 0.6808 0.5795; 0.8003 0.4264 0.5692; 0.8001 0.9263 0.5684; 0.1645 0.4753 0.5670; 0.1745 0.9738 0.5666; 0.5794 0.3137 0.5414; 0.5803 0.8128 0.5406; 0.0447 0.1737 0.5324; 0.0434 0.6744 0.5319; 0.6563 0.1097 0.5282; 0.6578 0.6098 0.5281; 0.1364 0.3364 0.5217; 0.1387 0.8367 0.5209; 0.4561 0.5107 0.5119; 0.4590 0.0097 0.5094; 0.9973 0.0235 0.4802; 0.9928 0.5232 0.4796; 0.4567 0.2662 0.4702; 0.8053 0.3225 0.4676; 0.4601 0.7651 0.4676; 0.8084 0.8225 0.4674; 0.2237 0.6547 0.4441; 0.2311 0.1574 0.4422; 0.6756 0.5278 0.4393; 0.6837 0.0289 0.4373; 0.3250 0.4528 0.4314; 0.3308 0.9516 0.4293; 0.7940 0.1809 0.4216; 0.7960 0.6803 0.4209; 0.0926 0.3578 0.4203; 0.0934 0.8598 0.4191; 0.6538 0.8758 0.3788; 0.6371 0.3634 0.3768; 0.4204 0.6769 0.3709; 0.1117 0.6104 0.3698; 0.1148 0.1122 0.3696; 0.4476 0.1790 0.3659; 0.7969 0.5061 0.3562; 0.2417 0.4014 0.3519; 0.8236 0.0203 0.3517; 0.2566 0.8987 0.3491; 0.9832 0.2954 0.3317; 0.9925 0.7946 0.3314; 0.6687 0.7316 0.3292; 0.4486 0.0264 0.3197; 0.4393 0.5281 0.3189; 0.7549 0.2127 0.2974; 0.9812 0.5530 0.2859; 0.3253 0.7093 0.2792; 0.3064 0.2096 0.2765; 0.0815 0.0298 0.2730; 0.7955 0.9576 0.2730; 0.7957 0.4382 0.2706; 0.3905 0.3801 0.2640; 0.4376 0.8626 0.2603; 0.8929 0.7524 0.2562", "Zr": "0.9825 0.9969 0.7027; 0.9944 0.4977 0.7011; 0.4766 0.0050 0.6951; 0.9911 0.2322 0.6951; 0.9887 0.7346 0.6946; 0.4718 0.7712 0.6937; 0.4747 0.2700 0.6936; 0.4639 0.5074 0.6908; 0.6682 0.3343 0.6015; 0.6656 0.8349 0.6013; 0.6529 0.0788 0.6000; 0.6513 0.5804 0.5991; 0.1468 0.1036 0.5962; 0.1435 0.6063 0.5942; 0.1336 0.3485 0.5920; 0.1334 0.8501 0.5916; 0.3292 0.1730 0.5038; 0.3312 0.6744 0.5028; 0.3143 0.4216 0.5005; 0.3195 0.9184 0.4984; 0.8052 0.4477 0.4975; 0.8068 0.9479 0.4965; 0.7929 0.1902 0.4935; 0.7918 0.6911 0.4923; 0.9959 0.0148 0.4048; 0.9884 0.5158 0.4046; 0.9661 0.2650 0.4030; 0.9763 0.7642 0.4026; 0.4462 0.2958 0.4017; 0.4674 0.7937 0.3957; 0.4542 0.5372 0.3947; 0.4588 0.0388 0.3942; 0.6340 0.6110 0.3066; 0.6549 0.3718 0.3059; 0.6673 0.8678 0.3053; 0.1279 0.1377 0.3027; 0.1244 0.6435 0.3027; 0.6341 0.1076 0.3021; 0.1058 0.3873 0.2972; 0.1334 0.8817 0.2934"}}, "notes_on_the_results": {"doubts": ["By formal charges, the crystal's polarisation and any moved ions leave over 11 μC/cm² on each face. So its energy and stress include those of the field and the changed polarisation throughout it, and aren't its faces' own."]}, "run_times": ["a crystal's r²SCAN+rVV10 relaxation in VASP, with steps from PET-MAD, 10 runs (12 to 24 atoms): 274 to 1,537 s each on 16 vCPUs (AMD EPYC, Intel Xeon).", "a search of the faces with the learned potential PET-MAD, 5 runs (60 to 129 atoms): 288 to 1,124 s each on 16 vCPUs (AMD EPYC, Intel Xeon).", "a film's r²SCAN+rVV10 relaxation in VASP, with steps from PET-MAD, 4 runs (129 atoms): 1,392 to 1,825 s each on 32 vCPUs (AMD EPYC, Intel Xeon).", "relaxations with the learned potential PET-MAD, 3 runs (60 to 129 atoms): 54 to 103 s each on 8 vCPUs (AMD EPYC, Intel Xeon).", "a film's single points in VASP, in r²SCAN+rVV10, r²SCAN, PBEsol and the LDA, with Bader's charges by critic2 (129 atoms): 2,757 s on 32 vCPUs (Intel Xeon).", "a film's one-shot HSE06 single point in VASP, after one in r²SCAN+rVV10 (129 atoms): 3,270 s on 32 vCPUs (AMD EPYC).", "a crystal's single points in VASP, in r²SCAN+rVV10, r²SCAN, PBEsol and the LDA, with Bader's charges by critic2, 2 runs (12 to 24 atoms): 209 to 554 s each on 8 vCPUs (AMD EPYC, Intel Xeon).", "a crystal's one-shot HSE06 single point in VASP, after one in r²SCAN+rVV10 (24 atoms): 256 s on 16 vCPUs (Intel Xeon).", "a crystal's single points in VASP, in r²SCAN+rVV10, r²SCAN, PBEsol and the LDA, with Bader's charges by critic2, 2 runs (12 atoms): 179 to 240 s each on 16 vCPUs (AMD EPYC).", "a crystal's one-shot HSE06 single point in VASP, after one in r²SCAN+rVV10, 3 runs (12 atoms): 171 to 297 s each on 8 vCPUs (AMD EPYC).", "a film's r²SCAN+rVV10 relaxation in VASP, with steps from PET-MAD, 3 runs (60 atoms): 636 to 2,165 s each on 16 vCPUs (AMD EPYC).", "a film's single points in VASP, in r²SCAN+rVV10, r²SCAN, PBEsol and the LDA, with Bader's charges by critic2 (60 atoms): 2,123 s on 16 vCPUs (AMD EPYC).", "a film's one-shot HSE06 single point in VASP, after one in r²SCAN+rVV10 (60 atoms): 1,203 s on 16 vCPUs (AMD EPYC).", "a crystal's r²SCAN+rVV10 relaxation in VASP, with steps from PET-MAD, 2 runs (12 atoms): 330 to 446 s each on 8 vCPUs (Intel Xeon).", "a molecule's r²SCAN+rVV10 relaxation in VASP, and its single points in the other functionals (3 atoms): 457 s on 16 vCPUs (AMD EPYC)."]}